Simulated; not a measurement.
{"step": "N2H4* → 2 NH2*", "covered_by": "(EtCp)*, 3 in the cell, or 1.9 a nm²", "abbreviations": {"EtCp": "ethylcyclopentadienyl, C7H9"}, "face": "Ir(111)", "about": "Part of a network of reactions for the thermal atomic layer deposition of Ir on itself. The slab was cut from the crystal at rev-vdW-DF2's lattice (a = 3.859 Å), and is 11.1 Å thick, with its lowest 67% of atoms held. In rev-vdW-DF2's tests of this slab with Cl, CO and an adatom, a finer k-mesh than the energies' moved an energy of adsorption by up to 0.02 eV (1.0%), a wider cell (where the site was the same) by 0.05 eV (2.3%), and more held layers by 0.06 eV (2.9%), where the percentages are of those energies' mean size.", "method": "Plane-wave PAW DFT in our DFT code. rev-vdW-DF2 made the structures and vibrations, from starts that learned potentials proposed, and r²SCAN+rVV10, optB88-vdW and RPBE are single points on those structures. optB88-vdW is close kin to rev-vdW-DF2, so their agreement shows little. RPBE has no dispersion, so it binds large fragments too weakly, to the slab and to each other. A star marks what is adsorbed. Energies are electronic, with no zero-point energy unless they say so. PET-MAD ran with D3 dispersion. The slab is Ir150, with its lowest 100 atoms held, in a cell of 1.61 nm² by 30 Å, with a dipole correction. Its k-mesh is 2×2 shifted for structures and 3×3 shifted for energies, which are extrapolated from a Gaussian smearing of 0.2 eV. Each energy had a search for lower electronic states. rev-vdW-DF2's also tested for a magnet, and the other methods have spin only where it found one. In a bond or a structure the slab's atoms are marked (s) and the layer's (l), and z is from the slab's highest atom under the layer alone. Atoms count as bonded within 1.22 times the sum of their covalent radii plus 0.1 Å, and hollows of different stacking aren't told apart. Wavenumbers are with the slab held still, so by the reduced mass the stretch of a bond to one of its atoms is too low, by up to about half where that atom is much the lighter. The layer is held still too, so the stretch of a heavy atom's bond to one of its light atoms can be several times too low. The layer's copies are spectators, and whatever the equation names is added to them. Every structure has that same count, which stay whole on the slab but are arranged anew, and its energy is taken against the layer alone, as its own search arranged it, which needn't be the lowest way. What is added can squeeze the spectators into the rest of a small cell, which can cost more than on a wide face at this coverage. Only a metal atom that is added, bare or in a complex, may bond to spectators, and not if one of its ligands is their like. Any other bond to one counts as another species, and so as another step. Whether such a layer would form, or last at a process's temperature, isn't tested here. Each reactant and product is at its lowest found, in a cell of its own with the whole layer.", "the_layer_alone_in_rev-vdW-DF2": {"copies_by_their_bonds": {"C to 1 Ir (×5)": 3}}, "search": "The learned potential PET-MAD began 18 scans and 40 guesses with the bonds half made, tried tops in 64 further arrangements of the spectators, and refined the lowest. DFT tried 3 of its lowest paths, and a lower one may exist. Moves between sites, of the spectators too, are taken to be faster than the step.", "known_errors": ["Against 15 barriers of small molecules on Ru, Rh, Ir and NiAl, derived from measurements (three are those of functionals that match molecular beams, one of them RPBE), the mean absolute error was 0.41 eV (46% of the mean size) in rev-vdW-DF2, 0.50 (55%) in r²SCAN+rVV10, 0.35 (39%) in optB88-vdW and 0.16 (18%) in RPBE. On average rev-vdW-DF2 put the 7 from the gas 0.56 eV (77%) too low, the 5 splittings on the surface 0.29 eV (31%) too low and the 3 recombinations 0.28 eV (22%) too high. In rev-vdW-DF2, 29 differences between them of over 0.2 eV (0.87 on average) were 58% off, and 86% had the right sign. So rev-vdW-DF2 missed our pass mark (0.2 eV and 25%, with differences under 50% off and 85% right in sign). RPBE met it. Trends between faces are barely tested. No measured case had a halogen, a precursor or a large ligand, or was on Mo or a silicide.", "That check is of clean faces. Among spectators only two values were checked, water's binding among O on Ru and CO's barrier to burning among O on Rh (with 0.44 of a layer, against the measured 0.5), and the mean absolute error was 0.18 eV (20% of the mean size) in rev-vdW-DF2, 0.33 (37%) in r²SCAN+rVV10, 0.18 (21%) in optB88-vdW and 0.27 (30%) in RPBE. These are too few for a pass.", "A lower arrangement may exist. A fragment that is no step's reactant has seldom had such a start.", "Of 161 random states and tops on covered faces, a search twice as long from another seed found one lower by over 0.1 eV for 29 (18%), by 1.12 eV at most, and only a higher one for 25. It found one for 1 of the 2 that had none.", "In 14 random cases with no spin in the narrower cells, VASP's r²SCAN+rVV10 gave the saddles' heights over their two ends within 0.008 eV of this program's on average (1.0% of their mean size), and 0.04 eV at worst."], "outcome": "The top is a saddle that was converged on DFT's forces, with a negative curvature along its mode. DFT relaxations from its two sides gave the structures before and after it. Those could stop at 0.05 eV/Å, so either may be a shelf and no true minimum.", "top_above_the_reactants_eV": {"covered": {"rev-vdW-DF2": 0.38, "r²SCAN+rVV10": 0.43, "optB88-vdW": 0.41, "RPBE": 0.5, "range": "0.12 eV, 28% of their mean size (0.05 eV without RPBE)"}, "clean": {"rev-vdW-DF2": 0.23, "r²SCAN+rVV10": 0.32, "optB88-vdW": 0.18, "RPBE": 0.2}}, "top_above_the_free_molecule_eV": {"covered": {"rev-vdW-DF2": -0.93, "r²SCAN+rVV10": -1.06, "optB88-vdW": -0.93, "RPBE": -0.02, "range": "1.04 eV, 141% of their mean size (0.13 eV without RPBE)", "signs": "too near zero to tell"}, "clean": {"rev-vdW-DF2": -1.5, "r²SCAN+rVV10": -1.67, "optB88-vdW": -1.46, "RPBE": -0.54}}, "top_above_the_products_eV": {"covered": {"rev-vdW-DF2": 1.35, "r²SCAN+rVV10": 1.59, "optB88-vdW": 1.34, "RPBE": 0.78, "range": "0.81 eV, 64% of their mean size (0.25 eV without RPBE)"}, "clean": {"rev-vdW-DF2": 1.4, "r²SCAN+rVV10": 1.59, "optB88-vdW": 1.36, "RPBE": 1.32}}, "reaction_energy_eV": {"covered": {"rev-vdW-DF2": -0.97, "r²SCAN+rVV10": -1.16, "optB88-vdW": -0.93, "RPBE": -0.28, "range": "0.88 eV, 105% of their mean size (0.23 eV without RPBE)", "signs": "agree"}, "clean": {"rev-vdW-DF2": -1.17, "r²SCAN+rVV10": -1.27, "optB88-vdW": -1.18, "RPBE": -1.12}}, "rise_of_the_top_from_the_clean_face_eV": {"rev-vdW-DF2": 0.56, "r²SCAN+rVV10": 0.61, "optB88-vdW": 0.53, "RPBE": 0.52, "range": "0.09 eV, 16% of their mean size (0.08 eV without RPBE)", "signs": "agree"}, "rates": {"about": "By transition-state theory, at kT/h over the highest in free energy of the top and the two sides, with no tunnelling, diffusion or count of equivalent paths. Where two fragments meet, a constant is per site, and is to be multiplied by both coverages. The adsorbate's atoms vibrate harmonically on a rigid slab, with imaginary modes and those under 50 cm⁻¹ raised to that, which understates the entropy of what is loosely bound. They leave out the layer's own vibrations and the entropy of its arrangements.", "°C": [200, 300, 400], "forward": {"rev-vdW-DF2_zero_point_change_to_the_top_eV": -0.08, "rev-vdW-DF2_prefactor_over_the_top_at_300_°C_per_s": "7.3e+11", "log10_rate_constant_per_s": {"rev-vdW-DF2": [8.7, 9.2, 9.7], "r²SCAN+rVV10": [8.1, 8.8, 9.3], "optB88-vdW": [8.3, 8.9, 9.4], "RPBE": [7.3, 8.1, 8.7], "range": [1.4, 1.1, 1.0], "range_without_RPBE": [0.6, 0.4, 0.4]}}, "backward": {"rev-vdW-DF2_zero_point_change_to_the_top_eV": -0.03, "rev-vdW-DF2_prefactor_over_the_top_at_300_°C_per_s": "1.6e+13", "log10_rate_constant_per_s": {"rev-vdW-DF2": [-0.9, 1.6, 3.4], "r²SCAN+rVV10": [-3.4, -0.5, 1.6], "optB88-vdW": [-0.8, 1.7, 3.4], "RPBE": [5.2, 6.6, 7.6], "range": [8.6, 7.1, 6.0], "range_without_RPBE": [2.6, 2.2, 1.8]}}, "from_the_gas": {"about": "Of an ideal gas that is trapped at every collision, and then either leaves or takes this step, on 15 sites a nm². It assumes a free way to where the path begins, which may be a ready hole in the layer, so the real chance may be orders of magnitude lower.", "collisions_per_site_and_s_at_10_Pa": [14000.0, 13000.0, 12000.0], "log10_chance_per_collision_if_the_way_in_is_free": {"rev-vdW-DF2": [0.0, 0.0, 0.0], "r²SCAN+rVV10": [0.0, 0.0, 0.0], "optB88-vdW": [0.0, 0.0, 0.0], "RPBE": [-4.4, -4.3, -4.3], "range": [4.4, 4.3, 4.3], "range_without_RPBE": [0.0, 0.0, 0.0]}}}, "in_rev-vdW-DF2": {"apart": {"N2H4*": "N to 1 Ir", "NH2*": "N to 2 Ir"}, "along_the_path": {"before": {"eV_against_the_top_on_the_structures_mesh": -0.16, "parting_N1–N4_Å": 1.49, "bonded": "N to 1 Ir (×2)"}, "top": {"eV_against_the_top_on_the_structures_mesh": 0.0, "parting_N1–N4_Å": 1.81, "bonded": "N to 1 Ir (×2)"}, "after": {"eV_against_the_top_on_the_structures_mesh": -0.65, "parting_N1–N4_Å": 2.81, "bonded": "N to 1 Ir (×2)"}}, "at_the_top": {"bonds_to_the_slab_Å": {"N1–Ir(s)": [2.02], "N4–Ir(s)": [2.04]}, "own_bonds_Å": {"N1–H2": 1.03, "N1–H3": 1.03, "N1–N4": 1.81, "N4–H5": 1.03, "N4–H6": 1.03}, "bader_charge_e": 0.02, "bader_charges_e": {"N1": -0.73, "H2": 0.38, "H3": 0.38, "N4": -0.73, "H5": 0.37, "H6": 0.36}, "work_function_eV": {"the_layer_alone": 3.85, "with_it": 3.48}, "wavenumbers_cm-1": "384i 143 150 249 448 493 583 648 877 925 947 963 1412 1436 3259 3265 3384 3389", "to_the_nearest_spectators_Å": ["H6–H(l) 2.29", "H5–H(l) 2.37", "H3–H(l) 2.76"], "structure_Å": "N1 0.00 0.00 1.83; H2 0.24 -0.87 2.33; H3 0.27 0.84 2.37; N4 -1.81 0.02 1.85; H5 -2.05 -0.82 2.39; H6 -2.02 0.87 2.37; Ir(s) 0.42 0.02 -0.15; Ir(s) -2.29 0.01 -0.14; H(l) -4.28 1.26 2.33; H(l) -3.01 -2.98 2.66; H(l) -0.16 3.57 2.37"}}, "notes": ["Some of the clean face's values are from a cell of another width."], "doubts": ["The barrier to getting through the layer from the gas has no estimate here, and may be what limits this step."], "run_times": ["a search for a fragment's layers with the learned potential PET-MAD (262 atoms): 4,219 s on 16 vCPUs (AMD EPYC).", "anneals by molecular dynamics, and relaxations with a learned potential, and not DFT (198 atoms): 129 s on one shared H100.", "relaxations with a learned potential, and not DFT (198 atoms): 2 s on one shared H100.", "rev-vdW-DF2 relaxation of a slab in our DFT code, 4 runs (198 atoms): 288 to 540 s each on 16 vCPUs (AMD EPYC).", "a run of our DFT code that needed more memory, 2 runs (198 atoms): 354 to 375 s each on 16 vCPUs (AMD EPYC).", "rev-vdW-DF2 single point on a slab in our DFT code, with a search for lower electronic states, 3 runs (198 to 204 atoms): 757 to 1,146 s each on 32 vCPUs (AMD EPYC).", "a search for a fragment's poses with the learned potential PET-MAD (156 atoms): 227 s on 16 vCPUs (AMD EPYC).", "a search for a step's saddles with the learned potential PET-MAD, 2 runs (156 to 204 atoms): 2,919 to 5,916 s each on 16 vCPUs (AMD EPYC, Intel Xeon).", "a search for a fragment's poses among spectators with the learned potential PET-MAD (204 atoms): 1,045 s on 16 vCPUs (AMD EPYC).", "rev-vdW-DF2 search for a saddle and its ends in our DFT code, with the learned potential PET-MAD choosing the steps (204 atoms): 9,572 s on 16 vCPUs (Intel Xeon).", "r²SCAN+rVV10 single point on a slab in our DFT code, with a search for lower electronic states (198 atoms): 1,107 s on 16 vCPUs (AMD EPYC).", "optB88-vdW single point on a slab in our DFT code, with a search for lower electronic states (198 atoms): 340 s on 16 vCPUs (AMD EPYC).", "RPBE single point on a slab in our DFT code, with a search for lower electronic states (198 atoms): 311 s on 16 vCPUs (AMD EPYC).", "rev-vdW-DF2 single point on a slab in our DFT code, with a search for lower electronic states (198 atoms): 130 s on 16 vCPUs (AMD EPYC).", "r²SCAN+rVV10 single point on a slab in our DFT code, with a search for lower electronic states (204 atoms): 510 s on 32 vCPUs (AMD EPYC).", "optB88-vdW single point on a slab in our DFT code, with a search for lower electronic states (204 atoms): 189 s on 32 vCPUs (Intel Xeon).", "RPBE single point on a slab in our DFT code, with a search for lower electronic states (204 atoms): 746 s on 32 vCPUs (Intel Xeon).", "rev-vdW-DF2 force constants of an adsorbate by finite differences in our DFT code (204 atoms): 3,706 s on 16 vCPUs (Intel Xeon)."]}